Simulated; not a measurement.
{"formula": "CdMoTeO6", "space_group": "P-42_1m", "property": "relaxed structure and ground state", "method": {"name": "AM05", "program": "VASP 6.6.1", "in_general": "The crystal is relaxed with density functional theory in VASP, a plane-wave PAW code, using AM05, a GGA functional, with spin. DFT starts from a learned potential's guess (PET-MAD or PET-OMat) where that lies near the starting structure, and from the starting structure too where the guess goes far. A few collinear magnetic orders are tried wherever a moment survives, and the relaxation keeps the starting symmetry unless such an order lowers it. All this is at 0 K, for perfectly ordered crystals, without zero-point energy, spin–orbit coupling, a Hubbard U or long-range dispersion forces. VASP gives the energies, forces and stresses, and our own optimiser moves the atoms and the cell, with the stress corrected for the finite cutoff."}, "values": {"volume_Å3_per_atom": 14.33, "density_g_per_cm3": 5.56, "band_gap_eV": 3.17, "least_direct_gap_eV": 3.29, "magnetic_order": "none"}, "structure": {"cell": {"a": 5.281, "c": 9.249}, "sites": [["Cd", "2a", 0, 0, 0], ["Mo", "2c", 0, 0.5, 0.3102], ["Te", "2c", 0, 0.5, 0.7447], ["O", "4e", 0.1822, 0.6822, 0.4226], ["O", "4e", 0.2818, 0.7818, 0.7877], ["O", "4e", 0.3065, 0.8065, 0.1211]], "relaxed_in": "AM05", "starting_structure": "a measured one from the Crystallography Open Database", "before_relaxation": {"space_group": "P-42_1m", "cell": {"a": 5.286, "c": 9.066}, "sites": [["Cd", "2a", 0, 0, 0], ["Mo", "2c", 0, 0.5, 0.314], ["Te", "2c", 0, 0.5, 0.7424], ["O", "4e", 0.1803, 0.6803, 0.4299], ["O", "4e", 0.2821, 0.7821, 0.7872], ["O", "4e", 0.309, 0.809, 0.1231]]}}, "measured": ["Measured at an unlisted temperature: a = 5.286 Å and c = 9.066 Å (Zhao et al., Journal of Materials Chemistry C, 2013; COD 7233205). The relaxed volume is 1.8% larger. In the measured cell, the relaxed fractional coordinates put every atom within 0.07 Å of its measured place."], "notes_on_the_results": {"notes": ["Relaxed CdMoTeO₆: space group P-42_1m, 18 atoms in the primitive cell, 14.33 Å³ per atom, 5.56 g/cm³", "Neighbours: Cd has 8 O (4 at 2.22 and 4 at 2.72 Å). Mo has 4 O (2 at 1.71 and 2 at 1.86 Å) [MoO₄ tetrahedron, angles 105 to 122°]. Te has 4 O (2 at 1.91 and 2 at 2.14 Å, the nearest two 99° apart). O1 has 1 Mo at 1.71 Å. O2 has 1 Mo at 1.86 Å, 1 Te at 2.14 Å (Mo–O–Te 140°) and 2 Cd at 2.72 Å. O3 has 1 Te at 1.91 Å and 2 Cd at 2.22 Å. The shortest Cd–Cd distance is 3.73 Å and Cd–Mo 3.90 Å.", "The strongest bonds, judged by their lengths, form layers, and the shortest contact between those is O–O at 3.09 Å.", "Elemental O couldn't be calculated in AM05, so there is no formation energy.", "Magnetism: no moments survive from a start with parallel spins.", "Band gap (AM05): 3.17 eV, indirect, from Γ to a point near k = (0.46, 0, 0.5). The least direct gap is 3.29 eV, at a point near k = (0.45, 0.06, 0.5). Here k is in the reciprocal axes of the conventional cell."]}, "run_times": {"this_calculation": ["VASP, AM05 single point (18 atoms, 18 k-points, spin-polarised, light settings): 42 s on 32 vCPUs (Intel Xeon).", "The learned potential PET-OMat, finite-difference Hessian to precondition DFT's relaxation, 2 runs (18 atoms): 7 to 11 s each on 4 vCPUs (AMD EPYC).", "VASP, AM05 relaxation, 2 runs (18 atoms): 2.4 min (18 k-points, 5 steps) and 2.9 min (72 k-points, 3 steps) on 32 vCPUs.", "VASP, AM05 single point with band energies (18 atoms, 36 k-points, bands at 108 k-points): 3.0 min on 32 vCPUs (Intel Xeon).", "Together these used 4.8 vCPU-hours."]}}